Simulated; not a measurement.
{"formula": "Cs2ClF", "space_group": "R-3m", "property": "refractive index and optical absorption", "method": {"name": "r²SCAN+rVV10 by independent particles, moved to HSE06's gap, without excitons, local fields, phonons or spin–orbit coupling", "program": "dft", "known_error": "In our tests on 54 crystals with direct gaps over 1.2 eV, it missed the refractive index measured below the gap by 3% on average, while Abbe numbers were about a quarter too high, and absorption near the edge was often only half the measured."}, "notes": ["The onsets rest on HSE06's gap, which is too narrow in such halides, and leave out excitons, which lower a real edge and so take back part of that error. In our tests on five, that gap lay from 1.5 eV under the measured edge of absorption to 0.3 above it.", "The remaining notes are on the crystal's structure and ground state.", "The gap of a halide in r²SCAN+rVV10 is typically 25 to 35% too narrow, by our tests."], "values": {"refractive_index_at_long_wavelengths": 1.58, "electronic_permittivity": 2.51, "refractive_index_at_589_nm": 1.6, "refractive_index_at_589_nm_by_polarisation": {"across c": 1.59, "along c": 1.61}, "birefringence_at_long_wavelengths": 0.014, "birefringence_at_589_nm": 0.016, "abbe_number": 55, "onset_of_direct_absorption_at_1_per_μm_eV": 6.52, "onset_above_band_gap_eV": 0.05, "onset_of_direct_absorption_at_10_per_μm_eV": 7.03, "direct_absorption_at_589_nm_per_μm": 0, "efficiency_of_an_ideal_solar_cell_0.5_μm_thick_by_direct_absorption_percent": 0.0}, "structure": {"cell": {"a": 4.474, "c": 22.739}, "sites": [["Cs", "6c", 0, 0, 0.2362], ["Cl", "3a", 0, 0, 0], ["F", "3b", 0, 0, 0.5]], "relaxed_in": "r²SCAN+rVV10", "starting_structure": "a calculated one from the Alexandria database"}, "ground_state": {"method": "r²SCAN+rVV10", "program": "dft", "energy_above_hull_meV_per_atom": 43, "magnetic_order": "none"}, "notes_on_the_results": {"notes": ["Every transition is moved up by 0.82 eV, which makes the least direct gap 6.47 eV, as in HSE06. That is also its band gap.", "The transition across r²SCAN+rVV10's least direct gap, at Γ, is allowed: its Kane energy 2|p|²/m is 2.63 eV, as a mean over polarisations (3.9 across c and 0.00 along c). That is summed over the 2 transitions within about 0.03 eV of the lowest.", "Some polarisation reaches 1 per μm at 6.50 eV, and at 6.72 eV all of them do, a spread of 0.22 eV. By axis, it is first reached at 6.50 eV across c and 6.72 eV along c.", "Up to 13 eV, the mean ε₂, smoothed by 0.1 eV, has peaks of 2.7 at 9.0 eV, 2.3 at 9.8 eV, 3.3 at 10.5 eV and 1.9 at 11.5 eV."]}, "run_times": {"this_property": ["HSE06 single point with band energies (4 atoms, 49 k-points, bands at 3 k-points): 9 s on 16 vCPUs (Intel Xeon).", "r²SCAN+rVV10 single point with independent-particle optics (4 atoms, 196 k-points, 42 bands, k·p interpolation between the k-points): 22 s on 4 vCPUs (Intel Xeon).", "r²SCAN+rVV10 single point with independent-particle optics (4 atoms, 196 k-points, 1 k-point for the optics, 15 empty bands): 17 s on 4 vCPUs (Intel Xeon).", "Together these used 5.0 vCPU-minutes."]}}